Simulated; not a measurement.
{"formula": "TlCuTiSe3", "space_group": "P2_1/m", "property": "refractive index and optical absorption", "method": {"name": "r²SCAN by independent particles, moved to HSE06's gap, without excitons, local fields, phonons or spin–orbit coupling", "program": "dft", "known_error": "In our tests on 54 crystals with direct gaps over 1.2 eV, it missed the refractive index measured below the gap by 3% on average, while Abbe numbers were about a quarter too high, and absorption near the edge was often only half the measured."}, "notes": ["The onsets share the error of HSE06's gap. In our tests on nine compounds of Cu with an early transition metal, HSE06 was usually too wide, by 0.3 eV on average, and in two such oxides of Ag it was within 0.25.", "Coordinates of k are in the reciprocal axes of the conventional cell.", "The remaining notes are on the crystal's structure and ground state.", "r²SCAN puts Cu's and Ag's filled d levels too high, so such a compound's gap is typically 0.6 to 1.1 eV too narrow, and can close."], "caution": "Some of these results are doubtful; see the notes after them.", "structure": {"cell": {"a": 8.206, "b": 3.749, "c": 9.846, "beta": 113.18}, "sites": [["Tl", "2e", 0.2332, 0.25, 0.2188], ["Cu", "2e", 0.4228, 0.25, 0.8971], ["Ti", "2e", 0.8014, 0.25, 0.3317], ["Se", "2e", 0.4039, 0.25, 0.6487], ["Se", "2e", 0.7446, 0.25, 0.0641], ["Se", "2e", 0.9588, 0.25, 0.6246]], "relaxed_in": "r²SCAN", "starting_structure": "a calculated one, made by putting other elements into a structure from the Materials Project or the Crystallography Open Database and relaxing it with the learned potential PET-OMat"}, "values": {"refractive_index_at_long_wavelengths": 3.44, "electronic_permittivity": 11.8, "refractive_index_at_589_nm": 3.89, "refractive_index_at_589_nm_by_polarisation": {"along b": 3.6, "at 14° from a": 3.63, "at 37° from c": 4.4}, "birefringence_at_long_wavelengths": 0.463, "birefringence_at_589_nm": 0.801, "abbe_number": null, "onset_of_direct_absorption_at_1_per_μm_eV": 1.05, "onset_above_band_gap_eV": 0.2, "onset_of_direct_absorption_at_10_per_μm_eV": 1.44, "direct_absorption_at_589_nm_per_μm": 23, "efficiency_of_an_ideal_solar_cell_0.5_μm_thick_by_direct_absorption_percent": 24.2}, "ground_state": {"method": "r²SCAN", "program": "dft", "energy_above_hull_meV_per_atom": 7, "magnetic_order": "none"}, "notes_on_the_results": {"notes": ["Every transition is moved up by 0.57 eV, which makes the least direct gap 0.96 eV, as in HSE06. The band gap in HSE06 is 0.85 eV, and without phonons nothing is absorbed between the two.", "The transition across r²SCAN's least direct gap, at a point near k = (0.24, 0, −0.2), is forbidden or nearly so: its Kane energy 2|p|²/m is under 0.01 eV. The first transition at that point whose mean Kane energy is 1 eV or more lies 0.93 eV higher.", "Some polarisation reaches 1 per μm at 1.01 eV, and at 1.16 eV all of them do, a spread of 0.16 eV. The first polarisation lies along b and the last at 38° from c, 90° apart.", "Up to 8 eV, the mean ε₂, smoothed by 0.1 eV, has peaks of 11 at 2.9 eV and 11 at 3.7 eV.", "Light of 589 nm lies above the direct gap, so the index there is the real part of a complex one, which we haven't tested and which can change fast with the wavelength. The mean index doesn't rise from 656 nm to 486, where it is 3.93 and 3.37, so it has no Abbe number.", "Sunlight (AM1.5G) offers 52.3 mA/cm² above the band gap of 0.85 eV, of which a film 500 nm thick on a mirror, with no reflection at its front, absorbs 46.9 by direct transitions. With only the radiative loss of a perfect absorber with that gap, a film's efficiency would be 24.2%. That is as uncertain as the absorption near the edge.", "The shift exceeds the gap that it corrects, so the strength of the absorption near the edge is uncertain. If p, d or f levels of Tl form a band edge, spin–orbit coupling mixes them, which can brighten a weak or forbidden transition, though not one that parity forbids, and can shrink the spread between polarisations.", "Spin–orbit coupling, which is left out, narrows the least direct gap by 0.06 eV, and may move the onsets by as much."]}, "run_times": {"this_property": ["HSE06 single point with band energies (12 atoms, 70 k-points, bands at 10 k-points): 2.1 min on 16 vCPUs (Intel Xeon).", "HSE06 single point (12 atoms, 70 k-points): 43 s on 16 vCPUs (Intel Xeon).", "r²SCAN single point with independent-particle optics (12 atoms, 120 k-points, 60-point k-mesh for the optics, 154 bands, k·p interpolation between the k-points): 2.8 min on 4 vCPUs (Intel Xeon).", "r²SCAN single point with independent-particle optics (12 atoms, 120 k-points, 1 k-point for the optics, 26 empty bands): 92 s on 4 vCPUs (Intel Xeon).", "Together these used 62 vCPU-minutes."]}}